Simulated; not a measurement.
{"formula": "RbLaTiSe4", "space_group": "P2_1/m", "property": "Bader charges", "method": {"name": "r²SCAN+rVV10, with Bader's analysis of the density", "program": "our DFT code", "known_error": "In our tests on over 100 crystals, our DFT code's and VASP's mean charges of an element differed by 0.01 e in the median, and by about 0.3 e at most, in perchlorates, where our DFT code's match a calculation with all the electrons."}, "notes": ["A Bader charge is not an oxidation state: in a salt it's usually smaller, and in an alloy it also counts how the atoms share the space.", "Our own script averages the atoms' charges, and gives any maximum of the density on a bond between two like atoms of a non-metal or metalloid to those atoms.", "The remaining notes are on the crystal's structure and ground state.", "The gap in r²SCAN+rVV10 is typically 20 to 30% too narrow, by our tests."], "values": {"mean_charges_e": {"Rb": 0.83, "La": 1.87, "Ti": 1.65, "Se": -1.09}, "mean_basin_volumes_Å3": {"Rb": 29.0, "La": 22.4, "Ti": 10.7, "Se": 38.5}}, "structure": {"cell": {"a": 7.034, "b": 6.963, "c": 9.319, "beta": 108.56}, "sites": [["Rb", "2e", 0.2294, 0.25, 0.4358], ["La", "2e", 0.2722, 0.25, 0.9497], ["Ti", "2e", 0.7144, 0.25, 0.8165], ["Se", "2e", 0.9149, 0.25, 0.0726], ["Se", "2e", 0.9182, 0.25, 0.6587], ["Se", "4f", 0.4839, 0.5096, 0.778]], "relaxed_in": "r²SCAN+rVV10", "starting_structure": "a calculated one from the Alexandria database"}, "ground_state": {"method": "r²SCAN+rVV10", "program": "our DFT code", "energy_above_hull_meV_per_atom": 12, "magnetic_order": "none"}, "run_times": {"this_property": ["Our DFT code, r²SCAN+rVV10 single point with Bader charges (14 atoms, 96 k-points): 23 s on 16 vCPUs (Intel Xeon)."]}}